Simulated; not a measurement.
{"formula": "ErPdSb", "space_group": "F-43m", "property": "relaxed structure and ground state", "method": {"name": "optB86b-vdW", "program": "VASP 6.6.1", "in_general": "The crystal is relaxed with density functional theory in VASP, a plane-wave PAW code, using optB86b-vdW, a nonlocal van der Waals functional, with spin. DFT starts from a learned potential's guess (PET-MAD or PET-OMat) where that lies near the starting structure, and from the starting structure too where the guess goes far. A few collinear magnetic orders are tried wherever a moment survives, and the relaxation keeps the starting symmetry unless such an order lowers it. All this is at 0 K, for perfectly ordered crystals, without zero-point energy, spin–orbit coupling or a Hubbard U. VASP gives the energies, forces and stresses, and our own optimiser moves the atoms and the cell, with the stress corrected for the finite cutoff.", "caveats": ["Holding 4f in the core can leave false steps in formation energy against La and Lu, which keep it in the valence. We haven't measured them in optB86b-vdW. A frozen 4f shell overstates the lanthanides' contraction. In our r²SCAN tests against measured cells, insulators' volumes were typically 2% too large with Pr or Nd and 1 to 2% too small with Dy to Tm, against 0.5% too large with Y, La or Lu.", "Our PAW files hold the 4f electrons of Er in the core, as those of a trivalent ion, so its 4f moments and levels are left out unless a method treats that shell by name."]}, "notes": ["Er is calculated as trivalent, with its 4f electrons held in the core, so their moment and levels are left out.", "Holding 4f in the core can leave false steps in formation energy against La and Lu, which keep it in the valence. We haven't measured them in optB86b-vdW. A frozen 4f shell overstates the lanthanides' contraction. In our r²SCAN tests against measured cells, insulators' volumes were typically 2% too large with Pr or Nd and 1 to 2% too small with Dy to Tm, against 0.5% too large with Y, La or Lu."], "values": {"volume_Å3_per_atom": 22.98, "density_g_per_cm3": 9.52, "formation_energy_eV_per_atom": -1.112, "band_gap_eV": 0.2, "least_direct_gap_eV": 0.83, "magnetic_order_without_4f_moments": "none"}, "structure": {"cell": {"a": 6.509}, "sites": [["Er", "4a", 0, 0, 0], ["Pd", "4c", 0.25, 0.25, 0.25], ["Sb", "4b", 0.5, 0.5, 0.5]], "relaxed_in": "optB86b-vdW", "starting_structure": "a calculated one from the Materials Project", "before_relaxation": {"space_group": "F-43m", "cell": {"a": 6.524}, "sites": [["Er", "4a", 0, 0, 0], ["Pd", "4c", 0.25, 0.25, 0.25], ["Sb", "4b", 0.5, 0.5, 0.5]]}}, "notes_on_the_results": {"notes": ["Relaxed ErPdSb: space group F-43m, 3 atoms in the primitive cell, 22.98 Å³ per atom, 9.52 g/cm³", "Neighbours: Er has 4 Pd at 2.82 Å and 6 Sb at 3.25 Å. Pd has 4 Er at 2.82 Å and 4 Sb at 2.82 Å. Sb has 4 Pd at 2.82 Å and 6 Er at 3.25 Å.", "Formation energy: −1.112 eV per atom, from hcp Er (space group P6_3/mmc), fcc Pd (space group Fm-3m, ferromagnetic in optB86b-vdW, unlike the real metal) and rhombohedral Sb (space group R-3m).", "Magnetism: no moments survive from a start with parallel spins. Er's 4f moment is left out, since its 4f electrons are held in the core.", "Band gap (optB86b-vdW): 0.20 eV, indirect, from Γ to X. The least direct gap is 0.83 eV, at a point near k = (0.04, 0.04, 0). Here k is in the reciprocal axes of the conventional cell."]}, "run_times": {"this_calculation": ["VASP, optB86b-vdW single point, 3 runs (3 atoms): from 16 s (4×4×4 k-mesh, spin-polarised, light settings) to 27 s (8×8×8 k-mesh) on 16 vCPUs (AMD EPYC), summing to 63 s.", "The learned potential PET-OMat, finite-difference Hessian to precondition DFT's relaxation (3 atoms): 13 s on 4 vCPUs (AMD EPYC).", "VASP, optB86b-vdW relaxation (3 atoms, 5×5×5 k-mesh, 3 steps): 29 s on 16 vCPUs (AMD EPYC).", "VASP, optB86b-vdW single point with band energies (3 atoms, 7×7×7 k-mesh, bands at 115 k-points): 56 s on 16 vCPUs (AMD EPYC).", "Together these used 40 vCPU-minutes."]}}